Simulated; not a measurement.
{"formula": "VAl3", "space_group": "I4/mmm", "property": "relaxed structure and formation energy", "method": {"name": "r²SCAN", "program": "dft", "known_error": "On alloys and other crystals with few anions or none in our tests, it missed measured formation enthalpies by 0.05 eV per atom and volumes by 1.5% on average."}, "notes": ["A learned potential took the relaxation's first steps, and DFT finished it. No distortion of lower symmetry was looked for, except any that an order of spins or orbitals brings, so the crystal may be unstable against one.", "The hull is built from a list of measured and predicted phases of these elements, in the same method. Most of those were relaxed by a learned potential and then loosely by DFT, which in a few left the potential's cell as it was.", "In our tests the cohesive energies of 22 transition metals missed by 0.4 eV per atom on average, and a compound carries its elements' errors in proportion.", "A label such as Al1 counts that element's sites, in the structure's order.", "The formation energy is relative to bcc V and fcc Al."], "caution": "Some of these results are doubtful; see the notes after them.", "values": {"formation_energy_eV_per_atom": -0.336, "energy_above_hull_meV_per_atom": 0, "cohesive_energy_eV_per_atom": 4.2, "band_gap_eV": 0.0, "states_at_fermi_level_per_eV_per_atom": 0.17, "unenhanced_sommerfeld_coefficient_mJ_per_K2_per_mol_of_atoms": 0.4, "density_g_per_cm3": 3.79, "volume_Å3_per_atom": 14.44, "magnetic_order": "none", "dimensions_of_bonding": 3, "is_polar": false, "nearest_neighbours_Å": {"Al–Al": 2.65, "V–Al": 2.65}, "neighbours": {"V": "12 Al (4 at 2.65 and 8 at 2.78 Å) [cuboctahedron]", "Al1": "4 V at 2.65 Å and 8 Al at 2.78 Å [cuboctahedron]", "Al2": "8 Al (4 at 2.65 and 4 at 2.78 Å) and 4 V at 2.78 Å [cuboctahedron]"}, "shortest_distances_of_other_pairs_Å": {"V–V": 3.74}, "lowest_mixture_of_other_formulas": [{"formula": "V3Al7", "space_group": "C2/m", "share_of_atoms": 0.671, "formation_energy_eV_per_atom": -0.253, "structure_is_from": "Alexandria"}, {"formula": "V4Al23", "space_group": "P6_3/mmc", "share_of_atoms": 0.329, "formation_energy_eV_per_atom": -0.178, "structure_is_from": "the Materials Project"}], "energy_above_that_mixture_meV_per_atom": -108}, "measured": ["The measured enthalpy of formation is −0.288 eV per atom, at 298 K, by calorimetry, taken here to be of the form with space group I4/mmm (quoted by Mapoli, thesis, 2021).", "A measured enthalpy of formation is usually for about 298 K, and from the elements in their standard states. It includes zero-point motion and the heat that the compound and its elements take up from 0 K, which a calculated formation energy leaves out.", "Measured: formation enthalpy -111 kJ/mol (at 298 K, by calorimetry)."], "structure": {"cell": {"a": 3.744, "c": 8.24}, "sites": [["V", "2a", 0, 0, 0], ["Al", "2b", 0, 0, 0.5], ["Al", "4d", 0, 0.5, 0.25]], "relaxed_in": "r²SCAN", "before_relaxation": {"source": "a calculated one from the Materials Project", "space_group": "I4/mmm", "cell": {"a": 3.741, "c": 8.238}, "sites": [["V", "2a", 0, 0, 0], ["Al", "2b", 0, 0, 0.5], ["Al", "4d", 0, 0.5, 0.25]]}}, "notes_on_the_results": {"notes": ["The states at the Fermi level are averaged over about 0.1 eV. Its bands overlap so little that this average may be what gives it most of them, so they and the Sommerfeld coefficient are only rough.", "Learned potentials relaxed some other structures of this formula and put them higher, and DFT didn't calculate them. The nearest is in space group Pm-3m, and is estimated to lie about 135 meV per atom higher.", "The relaxed crystal is itself among the listed phases, one from the Materials Project, and the Materials Project or the COD lists a sample in its space group.", "No lower state came from starting with parallel or opposed spins.", "It has no gap, as the valence and conduction bands overlap, by at least 0.13 eV.", "Its bands, in r²SCAN, touch or overlap only slightly, and that functional can close a real gap."]}, "run_times": {"relaxation_and_ground_state": ["r²SCAN single point, 8 runs: from 2 s (4 atoms, 600 k-points, light settings) to 33 s (8 atoms, 300 k-points, spin-polarised, light settings) on 4 vCPUs (Intel Xeon), summing to 2.0 min.", "r²SCAN relaxation (4 atoms, 600 k-points, 4 steps): 8 s on 4 vCPUs (AMD EPYC).", "r²SCAN relaxation (4 atoms, 3,888 k-points, 4 steps): 13 s on 16 vCPUs (Intel Xeon).", "r²SCAN single point with band energies, 3 runs (4 atoms, 864 k-points): from 3 s (bands at 17 k-points) to 11 s (bands at 336 k-points) on 4 vCPUs (Intel Xeon), summing to 19 s.", "r²SCAN single point with band energies (4 atoms, 864 k-points, bands at 1,223 k-points): 6 s on 16 vCPUs (AMD EPYC).", "Together these used 15 vCPU-minutes."]}}